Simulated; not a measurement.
{"formula": "Gd2V2O7", "space_group": "Fd-3m", "property": "dielectric response", "method": {"name": "r²SCAN+U (U = 1 eV on V) finite displacements for the vibrations and the Born charges, by forces and Berry phases, and HSE06 perturbation theory for the electronic permittivity, at 0 K, in its magnetic order and averaged over that order's domains", "program": "dft", "known_error": "In our tests of this method on magnetic insulators in which HSE06 gave a value, most of them with a U, the electronic permittivity was typically 5% from the measured one (12 crystals, whose mean errors reached 10%), and the static one typically 7% (15, many measured at room temperature, whose mean errors reached 21%)."}, "notes": ["Perturbation theory here doesn't take r²SCAN with spin, so the electronic permittivity is HSE06's, on the same structure.", "The indices and the reflectance, at normal incidence, hold well below the gap and above the vibrations, and the polarisability is by Clausius and Mossotti's relation.", "Tensors have x along a and y in the plane of a and b, and a Born tensor is that of the atom at its site's listed position, with a row for each direction of the field. An element's sites are numbered in the structure's order.", "The listed frequencies are harmonic, at Γ and transverse, with each degenerate set given once, and a negative one is imaginary. Stability away from Γ wasn't calculated.", "The remaining notes are on the crystal's structure and ground state.", "In our tests on oxides, the gap in r²SCAN with a U missed measured ones by 0.5 eV on average, and was about as often too wide as too narrow.", "r²SCAN+U can choose the wrong magnetic order, or give one to a crystal that really has none."], "caution": "Some of these results are doubtful; see the notes after them.", "structure": {"origin_choice": 2, "cell": {"a": 10.087}, "sites": [["Gd", "16c", 0, 0, 0], ["V", "16d", 0.5, 0.5, 0.5], ["O", "8a", 0.125, 0.125, 0.125], ["O", "48f", 0.4221, 0.125, 0.125]], "relaxed_in": "r²SCAN+U (U = 1 eV on V)", "starting_structure": "a calculated one from the Alexandria database"}, "values": {"static_permittivity": null, "electronic_permittivity": 5.63, "ionic_permittivity": null, "refractive_index": 2.37, "principal_refractive_indices": [2.373, 2.373, 2.373], "birefringence": 0.0, "reflectance_below_the_gap": 0.166, "electronic_polarisability_Å3_per_formula_unit": 18.6, "static_permittivity_tensor": null, "electronic_permittivity_tensor": [[5.63, 0, 0], [0, 5.63, 0], [0, 0, 5.63]], "born_charges_e": [{"site": "Gd", "mean": 4.05, "tensor": [[4.05, 0.13, 0.13], [0.13, 4.05, 0.13], [0.13, 0.13, 4.05]]}, {"site": "V", "mean": 6.57, "tensor": [[6.57, -0.11, -0.11], [-0.11, 6.57, -0.11], [-0.11, -0.11, 6.57]]}, {"site": "O1", "mean": -2.79}, {"site": "O2", "mean": -3.08, "tensor": [[-2.24, 0, 0], [0, -3.49, -1.47], [0, -1.47, -3.49]]}], "infrared_active_frequencies_cm-1": [41, 129, 157, 323, 340, 442, 521], "permittivity_that_each_adds": null, "other_optical_frequencies_cm-1": [-252, 40, 85, 102, 239, 264, 279, 303, 305, 314, 336, 442, 445, 467, 518, 561, 588, 724], "highest_polar_longitudinal_frequency_cm-1": 715}, "ground_state": {"method": "r²SCAN+U", "program": "dft", "energy_above_hull_meV_per_atom": 61, "magnetic_order": "ferrimagnetic", "kind_of_order_is_decided_in_this_method": false}, "notes_on_the_results": {"notes": ["The static permittivity is too unsure to count as a result. A vibration at Γ is imaginary, at 252i cm⁻¹, so in r²SCAN+U the crystal would distort, unless zero-point motion or heat holds it. The ions' response holds only at a minimum. Moving the atoms along the vibration at 252i cm⁻¹ would lower the space group to I4_1/a, R-3 or C2/m, or further, depending on how its components are combined. As calculated, the static permittivity would be 434.", "The lowest optical vibration's kinetic energy is 100% O, and the highest one's 100% O.", "By site, the lowest vibration's kinetic energy is 100% O2.", "Where the gap without exact exchange is narrow or closed, as it is here, HSE06's electronic permittivity can be far off.", "The structure's symmetry forbids piezoelectricity.", "For comparison, the crystal was relaxed again and calculated wholly in PBEsol, with a U of 2.4 eV on V. Its volume there is 1.4% smaller. Its gap on the k-mesh is then 0.54 eV. That gives a mean electronic permittivity of 7.41 and a static one of 92.5, with the lowest vibration at 38 cm⁻¹. That relaxation, and any run in PBEsol with phonons or Berry phases, count in this record's times, but not in its values.", "The remaining notes are on the crystal's structure and ground state.", "Learned potentials relaxed some other structures of this formula and put them higher, and DFT didn't calculate them, so one may still be lower.", "The magnetic order is undecided, since the lowest states are too close to rank with confidence."]}, "run_times": {"this_property": ["r²SCAN+U finite-difference Γ-point phonons with their ground state (22 atoms, 144 k-points, spin-polarised): 14 min on 16 vCPUs (AMD EPYC).", "r²SCAN+U single point with Berry-phase polarisation, 24 runs (22 atoms, 6×6×6 k-mesh, spin-polarised): 22 s to 5.5 min each on 16 vCPUs, summing to 39 min.", "HSE06 single point (22 atoms, 3×3×3 k-mesh, spin-polarised): 4.5 min on 16 vCPUs (Intel Xeon).", "HSE06 DFPT permittivity and Born charges with their ground state (22 atoms, 3×3×3 k-mesh, further k-points of its own for the field's response, spin-polarised): 9.1 min on 32 vCPUs (AMD EPYC).", "PBEsol+U single point, 5 runs (22 atoms, spin-polarised): from 12 s (3×3×3 k-mesh, light settings) to 45 s (144 k-points) on 4 vCPUs (AMD EPYC), summing to 1.9 min.", "PBEsol+U single point (22 atoms, 6×6×6 k-mesh, spin-polarised): 27 s on 16 vCPUs (AMD EPYC).", "PBEsol+U search for the lowest filling of the orbitals, 2 runs (22 atoms, 2×2×2 k-mesh, spin-polarised, light settings): 14 s to 2.5 min each on 4 vCPUs (AMD EPYC).", "PBEsol+U relaxation (22 atoms, 4×4×4 k-mesh, spin-polarised, 5 steps): 22 s on 16 vCPUs (AMD EPYC).", "PBEsol+U single point with band energies, 3 runs (22 atoms, 144 k-points, spin-polarised): from 21 s (bands at 19 k-points) to 36 s (bands at 99 k-points) on 16 vCPUs (AMD EPYC), summing to 92 s.", "PBEsol+U DFPT Γ-point phonons, permittivity and Born charges with their ground state (22 atoms, 144 k-points, further k-points of its own for the field's response, spin-polarised): 5.7 min on 16 vCPUs (AMD EPYC).", "Together these used 23 vCPU-hours."]}}